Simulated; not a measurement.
{"formula": "Ba2Au2BiSb", "space_group": "P-6m2", "property": "band gap", "method": {"name": "HSE06, without phonons or spin–orbit coupling, but for the values that name the coupling", "program": "dft", "known_error": "In our tests HSE06 closed several narrow gaps, of up to 0.3 eV, and an optical one of 0.75 eV. A zero can also be false where the real crystal has a lower symmetry."}, "caution": "The crystal's structure or ground state is in some doubt; see the notes after the results.", "structure": {"cell": {"a": 4.844, "c": 9.289}, "sites": [["Ba", "2g", 0, 0, 0.2462], ["Au", "1c", "1/3", "2/3", 0], ["Au", "1f", "2/3", "1/3", 0.5], ["Bi", "1d", "1/3", "2/3", 0.5], ["Sb", "1e", "2/3", "1/3", 0]], "relaxed_in": "r²SCAN+rVV10", "starting_structure": "a calculated one from the Open Quantum Materials Database"}, "values": {"band_gap_eV": 0.0, "band_gap_with_spin_orbit_eV": 0.0}, "ground_state": {"method": "r²SCAN+rVV10", "program": "dft", "energy_above_hull_meV_per_atom": 5, "band_gap_eV": 0.0, "band_gap_with_spin_orbit_eV": 0.0, "magnetic_order": "none"}, "notes_on_the_results": {"notes": ["The valence and conduction bands overlap, by at least 0.18 eV.", "When HSE06 is made self-consistent with spin–orbit coupling, any gap is still under 0.05 eV.", "The remaining notes are on the crystal's structure and ground state.", "The ground state's bands, in r²SCAN+rVV10, touch or overlap only slightly, and that functional can close a real gap."]}, "run_times": {"this_property": ["HSE06 single point with band energies (6 atoms, 108 k-points, bands at 6 k-points): 45 s on 16 vCPUs (AMD EPYC).", "HSE06+SOC single point with band energies (6 atoms, 108 k-points, bands at 2 k-points): 5.0 min on 16 vCPUs (AMD EPYC).", "Together these used 93 vCPU-minutes."]}}